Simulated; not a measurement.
{"formula": "CsCaHCl2", "space_group": "P4/mmm", "property": "effective masses", "method": {"name": "r²SCAN+rVV10 without spin–orbit coupling or phonons, as the bare bands' conductivity masses, averaged over each edge's carriers at 300 K", "program": "The DFT code and BoltzTraP2 26.3.1", "known_error": "In our tests against HSE06 with spin–orbit coupling, r²SCAN's mean masses were 8% off for the electrons of 12 semiconductors and 13% off for the holes of nine, which were mostly too light."}, "notes": ["A carrier's mass is the harmonic mean over directions.", "The distance to the next band is the least at one k-point, among the states within 0.1 eV of the edge.", "The remaining notes are on the crystal's structure and ground state.", "The gap in r²SCAN+rVV10 is typically 20 to 30% too narrow, by our tests."], "values": {"electron_mass_mₑ": 0.71, "electron_masses_by_direction_mₑ": {"in the ab plane": 0.65, "along c": 0.88}, "electron_density_of_states_mass_mₑ": 1.2, "effective_density_of_conduction_states_at_300_K_per_cm3": 3.5e+19, "conduction_bottom_at": "R", "distance_to_the_next_conduction_band_eV": 0.98, "hole_mass_mₑ": 0.98, "hole_masses_by_direction_mₑ": {"in the ab plane": 2.2, "along c": 0.46}, "hole_density_of_states_mass_mₑ": 1.2, "effective_density_of_valence_states_at_300_K_per_cm3": 3.5e+19, "valence_top_at": "Z", "distance_to_the_next_valence_band_eV": 2.56}, "structure": {"cell": {"a": 5.488, "c": 4.457}, "sites": [["Cs", "1a", 0, 0, 0], ["Ca", "1d", 0.5, 0.5, 0.5], ["H", "1c", 0.5, 0.5, 0], ["Cl", "2e", 0, 0.5, 0.5]], "relaxed_in": "r²SCAN+rVV10", "starting_structure": "a calculated one from the Alexandria database"}, "ground_state": {"method": "r²SCAN+rVV10", "program": "dft", "energy_above_hull_meV_per_atom": 49, "magnetic_order": "none"}, "run_times": {"this_property": ["r²SCAN+rVV10 single point with band energies, 3 runs (5 atoms, 72 k-points): from 7 s (bands at 54 k-points) to 9 s (bands at 35 k-points) on 4 vCPUs (Intel Xeon), summing to 24 s.", "r²SCAN+rVV10 single point with band energies, 3 runs (5 atoms, 72 k-points): from 5 s (bands at 246 k-points) to 10 s (bands at 320 k-points) on 16 vCPUs (Intel Xeon), summing to 21 s.", "BoltzTraP2, band interpolation and Boltzmann transport (5 atoms, 3 bands, 444 irreducible k-points): 21 s on 4 vCPUs (AMD EPYC).", "Together these used 8.6 vCPU-minutes."]}}